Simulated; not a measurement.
{"material": "amorphous LaAlO₃", "defect": "O vacancy", "method": "These results are calculated by density functional theory, in the hybrid HSE06 unless a key names another functional. The film is modelled by 6 periodic cells, with no surface, which were chosen from 8 for a low energy and a wide gap. First the learned potential PET-MAD-S 1.6 quenched them from the melt at about 60 K/ps, with springs to keep hot anions from pairing. r²SCAN then aged each by keeping whichever of over 100 local disturbances lowered it, and r²SCAN+rVV10 relaxed it to zero stress. Plain r²SCAN then relaxed its atoms once more. Each site is a random O atom of a cell. The film only relaxes about the defect, and isn't melted or annealed with it. The search can move the defect by a bond or more, and to another place at each charge. Our plane-wave PAW DFT code relaxed each charge at fixed volume and spin, first in r²SCAN (500 eV) from distorted starts and from the neighbouring charges' structures, and then in HSE06 (450 eV) from the best of those, at the k-point (¼, ¼, ¼), with Γ too for the band edges. Spin–orbit coupling and zero-point motion are left out. Charged cells have Kumagai and Oba's correction, and vertical levels that of Gake et al., both in our own code, with the film's dielectric constants from perturbation theory in r²SCAN, at Γ in one to three of its cells.", "known_error": "In our tests, mostly on vacancies, H and main-group guests in oxides and nitrides, a site's thermodynamic level in HSE06 moved by 0.05 eV in VASP at the same structures (root mean square), by 0.2 in a cell four times as large, and by 0.2 with 60% more starts, which moved a mean of six sites by 0.1. Most hardly moved, and a few by 1 eV or more. Those starts moved HSE06's vertical levels by 0.4 eV, and formation energies in both HSE06 and r²SCAN by 0.2, apart from two sites in Si₃N₄. Where we compared them, HSE06's gaps of such cells lay from about 1.5 eV under measured ones (SiO₂ and AlN) to about 1 over (Nb₂O₅), so whether a level near an edge is in a real film's gap isn't settled.", "check_against_measurements": "In HSE06, eleven vertical levels in amorphous oxides were 0.9 eV from measured absorption, photoemission and detrapping energies (root mean square), which misses our bar of 0.6, though an absorption also has the attraction that these leave out. The error in a change was 1.2 eV, against 2.1 for predicting none. HSE06's thermodynamic levels in two silicate glasses failed against redox potentials in melts: under 80% of pairs were in order, and changes were worse than predicting none. A melt compensates each charge and these cells don't, and the errors follow the defect's charge, by about 1 eV for each unit.", "definitions": "A level is the Fermi level at which two relaxed charges are equal in energy, whatever barrier lies between them. A vertical level keeps the atoms of its first charge, and has no attraction between electron and hole. Each method's edges are its own highest filled and lowest empty levels of the same cell with nothing added. They can be tail states, and they and the film's own traps can lie on the miscoordinated atoms that a fast quench leaves. U is the level at which a charge gains an electron less that at which it loses one. It is given only at sites where every carrier is on or beside the defect, so its mean needn't be the difference of the mean levels. A carrier counts as spread if under about half of it lies in a sphere of 15 atoms' volume. So small a cell can't hold a shallow, hydrogen-like state. A state with no unpaired electron is spin-restricted. Each method has its own state of each charge, which is the lowest that it found, except that one with a spread carrier has to be 0.7 eV lower to count, and one with a carrier trapped elsewhere 0.5 eV. Charges that weren't tried can be lower, as the film itself can trap further carriers. A bond is any contact within 0.45 Å of the covalent radii's sum that no third atom bridges at over 80°. Formation energies have the Fermi level at the method's own valence edge, and exchange atoms with O₂ molecules. They leave out what the glass itself gained, where undoing the defect shows a gain. That as first relaxed is of the vacancy where it was made, with no search. An atom's spin or share is that in its Voronoi cell.", "charges_tried": ["+2", "+1", "0", "−1", "−2"], "site": "5 of 6", "place_angstrom": [11.35, 8.01, 2.48], "bonds_of_the_O_that_was_there_in_r2scan": "Al at 1.74, La at 2.49, La at 2.58, La at 2.66 Å", "the_host_cells_atoms_by_number_of_bonds_in_r2scan": {"Al": {"4": 17, "5": 4}, "La": {"5": 2, "6": 3, "7": 13, "8": 3}, "O": {"3": 23, "4": 38, "5": 2}}, "structure_before_relaxing_made_from_the_r2scan_host": {"lattice_angstrom": [[12.096, -0.073, 0.108], [-0.079, 11.02, -0.047], [0.104, -0.046, 11.244]], "positions_angstrom": {"Al1": [0.77, 8.32, 5.55], "Al2": [2.89, 8.77, 4.11], "Al3": [4.6, 5.72, 1.09], "Al4": [5.71, 1.34, 2.55], "Al5": [9.34, 0.6, 2.74], "Al6": [5.94, 9.63, 8.11], "Al7": [11.64, 0.06, 6.78], "Al8": [9.26, 5.46, 4.61], "Al9": [7.1, 4.08, 8.03], "Al10": [11.42, 5.72, 6.35], "Al11": [1.93, 6.3, 7.54], "Al12": [6.08, 7.78, 10.46], "Al13": [5.08, 6.49, 6.6], "Al14": [11.59, 6.5, 3.32], "Al15": [3.02, 8.82, 7.15], "Al16": [7.51, 5.33, 10.33], "Al17": [8.92, 10.6, 7.87], "Al18": [7.37, 9.77, 1.69], "Al19": [12.08, 1.27, 9.54], "Al20": [9.85, -0.16, 10.96], "Al21": [2.77, 9.16, 10.23], "La22": [2.31, 1.0, 4.18], "La23": [10.64, 4.57, 9.66], "La24": [2.7, 2.01, 0.45], "La25": [9.86, 9.1, 4.39], "La26": [9.48, 7.28, 0.85], "La27": [8.74, 2.22, 5.39], "La28": [1.43, 6.04, 11.43], "La29": [11.6, 3.18, 2.11], "La30": [7.63, 3.83, 2.19], "La31": [2.76, 5.39, 3.71], "La32": [8.23, 7.25, 7.61], "La33": [3.66, 0.78, 8.26], "La34": [4.22, 4.38, 9.4], "La35": [6.47, 6.92, 3.92], "La36": [6.75, 1.45, 10.27], "La37": [4.19, 9.48, 1.5], "La38": [0.3, 10.07, 1.31], "La39": [5.9, 10.49, 5.09], "La40": [1.32, 3.11, 7.17], "La41": [5.02, 3.24, 5.57], "La42": [11.62, 8.39, 9.1], "O43": [11.49, 2.68, 8.63], "O44": [7.3, 10.29, 7.16], "O45": [4.6, 9.65, 7.0], "O46": [2.32, 9.49, 5.63], "O47": [9.45, 2.34, 2.91], "O48": [8.75, 7.04, 5.16], "O49": [3.62, 3.14, 7.52], "O50": [7.16, 2.69, 7.01], "O51": [4.24, 8.27, 10.6], "O52": [6.11, 10.66, 2.53], "O53": [11.71, 9.58, 5.78], "O54": [2.76, 3.28, 4.66], "O55": [4.47, 2.16, 10.04], "O56": [4.62, 8.75, 3.91], "O57": [11.27, 0.91, 11.1], "O58": [-0.23, -0.1, 8.42], "O59": [3.54, 6.91, 1.84], "O60": [8.41, 5.06, 8.61], "O61": [12.29, 3.92, 11.41], "O62": [4.32, 0.97, 5.65], "O63": [11.53, 6.98, 5.07], "O64": [2.51, 9.65, 8.6], "O65": [7.77, 4.57, 4.43], "O66": [1.98, 5.44, 9.04], "O67": [6.65, 3.78, 9.73], "O68": [1.1, 1.65, 2.17], "O69": [12.77, 1.2, 6.09], "O70": [11.29, 6.51, 10.73], "O71": [5.56, -0.17, 9.3], "O72": [1.31, 8.35, 10.8], "O73": [10.83, -0.25, 2.89], "O74": [5.66, 6.04, -0.34], "O75": [2.19, 9.79, 2.88], "O76": [5.73, 5.24, 2.34], "O77": [1.04, 5.3, 6.37], "O78": [2.63, 10.62, 0.06], "O79": [8.4, 11.07, 4.15], "O80": [8.85, 0.26, 9.56], "O81": [6.43, 9.0, 0.47], "O82": [10.46, 9.27, 11.1], "O83": [8.1, 8.48, 2.64], "O84": [10.34, 4.51, 5.63], "O85": [10.87, 6.28, 7.9], "O86": [10.03, 5.63, 3.01], "O87": [1.72, 1.71, 9.43], "O88": [9.61, 9.0, 7.96], "O89": [6.29, 7.61, 6.07], "O90": [1.84, 7.41, 4.37], "O91": [8.64, 4.79, 0.24], "O92": [3.54, 7.05, 7.26], "O93": [5.81, 5.16, 7.52], "O94": [4.0, 1.18, 2.36], "O95": [3.38, 4.54, 0.5], "O96": [6.25, 8.08, 8.74], "O97": [9.91, 0.51, 6.69], "O98": [7.94, 7.06, 10.34], "O99": [1.18, 7.84, 7.22], "O100": [4.66, 5.67, 5.09], "O101": [8.62, 0.02, 1.17], "O102": [6.44, 2.14, 1.2], "O103": [12.73, 5.33, 2.68], "O104": [6.43, 2.05, 4.0]}}, "gap_in_hse06_ev": 5.19, "gap_in_r2scan_ev": 4.09, "levels": [{"charges": "+2/+1", "above_valence_edge_in_hse06_ev": 4.26, "below_conduction_edge_in_hse06_ev": 0.93, "above_valence_edge_in_r2scan_ev": 3.37}, {"charges": "+1/0", "above_valence_edge_in_hse06_ev": 4.05, "below_conduction_edge_in_hse06_ev": 1.14, "above_valence_edge_in_r2scan_ev": 3.42}, {"charges": "0/−1", "above_valence_edge_in_hse06_ev": 4.64, "below_conduction_edge_in_hse06_ev": 0.55, "above_valence_edge_in_r2scan_ev": 3.68}, {"charges": "−1/−2", "above_valence_edge_in_hse06_ev": 4.93, "below_conduction_edge_in_hse06_ev": 0.26, "above_valence_edge_in_r2scan_ev": 4.16}, {"charges": "+2/0", "above_valence_edge_in_hse06_ev": 4.16, "below_conduction_edge_in_hse06_ev": 1.04, "above_valence_edge_in_r2scan_ev": 3.39}], "vertical_levels": [{"from_charge": "+2", "to_charge": "+1", "above_valence_edge_in_hse06_ev": 5.16, "below_conduction_edge_in_hse06_ev": 0.03}, {"from_charge": "+1", "to_charge": "+2", "above_valence_edge_in_hse06_ev": 3.1, "below_conduction_edge_in_hse06_ev": 2.1}, {"from_charge": "+1", "to_charge": "0", "above_valence_edge_in_hse06_ev": 5.27, "below_conduction_edge_in_hse06_ev": -0.07, "notes_on_hse06": ["Here it lies within the conduction band."]}, {"from_charge": "0", "to_charge": "+1", "above_valence_edge_in_hse06_ev": 1.94, "below_conduction_edge_in_hse06_ev": 3.26}, {"from_charge": "−1", "to_charge": "0", "above_valence_edge_in_hse06_ev": 3.35, "below_conduction_edge_in_hse06_ev": 1.85}, {"from_charge": "−1", "to_charge": "−2", "above_valence_edge_in_hse06_ev": 5.66, "below_conduction_edge_in_hse06_ev": -0.47, "notes_on_hse06": ["Here it lies within the conduction band."]}, {"from_charge": "−2", "to_charge": "−1", "above_valence_edge_in_hse06_ev": 4.21, "below_conduction_edge_in_hse06_ev": 0.99}], "u_by_charge_in_hse06_ev": {"+1": -0.21, "0": 0.59, "−1": 0.29}, "neutral_formation_energy_as_first_relaxed_in_hse06_ev": 5.98, "neutral_formation_energy_as_first_relaxed_in_r2scan_ev": 6.24, "states_in_hse06": [{"charge": "+2", "unpaired_electrons": 0, "lowest_of_the_charges_tried_at_fermi_levels": "below 4.16 eV", "formation_energy_in_hse06_ev": -2.34, "formation_energy_in_r2scan_ev": -0.54, "correction_included_in_hse06_ev": 0.22, "O_atoms_that_moved_over_1.2_angstrom_and_may_have_moved_the_defect": 2, "unpaired_electrons_tried_in_either_method": [0], "starts": {"HSE06": 1, "r²SCAN": 16}, "largest_force_ev_per_angstrom": 0.042, "relaxed_positions_of_atoms_that_moved_over_0.15_angstrom": {"Al1": [0.8, 8.47, 5.62], "Al8": [8.99, 5.23, 5.49], "Al9": [7.19, 4.14, 7.8], "Al10": [11.6, 5.74, 6.19], "Al12": [5.69, 7.92, 10.49], "Al14": [12.23, 6.87, 3.51], "Al16": [7.44, 5.45, 10.61], "Al21": [2.56, 9.23, 10.23], "La23": [10.28, 4.72, 9.35], "La24": [2.61, 2.14, 0.42], "La27": [8.57, 2.01, 5.38], "La28": [1.46, 5.89, 11.41], "La29": [11.74, 3.09, 2.36], "La30": [7.51, 3.7, 2.35], "La32": [8.13, 7.4, 7.59], "La34": [4.22, 4.43, 9.26], "La36": [6.8, 1.57, 10.16], "La37": [4.11, 9.68, 1.48], "La39": [5.83, 10.34, 5.11], "La40": [1.17, 3.2, 7.39], "O43": [11.38, 2.75, 8.88], "O50": [6.95, 2.59, 7.06], "O51": [4.02, 8.35, 10.62], "O53": [11.78, 9.73, 5.75], "O54": [2.95, 3.21, 4.3], "O55": [4.57, 2.3, 9.93], "O57": [11.27, 0.77, 11.17], "O59": [3.34, 6.77, 1.74], "O60": [8.61, 4.94, 7.23], "O61": [12.93, 3.58, 11.81], "O63": [11.57, 7.18, 5.16], "O65": [7.77, 4.43, 4.56], "O67": [7.28, 4.0, 9.58], "O68": [1.07, 1.48, 2.24], "O69": [12.82, 1.32, 6.18], "O70": [11.28, 6.16, 10.8], "O72": [1.15, 8.34, 10.75], "O77": [1.23, 5.33, 6.2], "O78": [2.45, 10.68, 0.06], "O81": [6.39, 8.82, 0.52], "O82": [10.37, 9.17, 10.98], "O84": [10.6, 4.56, 5.37], "O85": [11.1, 6.16, 7.81], "O86": [11.28, 7.92, 2.52], "O88": [9.68, 9.01, 7.82], "O90": [1.68, 7.5, 4.17], "O91": [8.33, 5.16, 0.77], "O94": [4.0, 1.05, 2.25], "O95": [3.5, 4.53, 0.3], "O96": [6.31, 8.17, 8.9], "O98": [8.52, 6.54, 9.8], "O103": [12.64, 5.35, 2.82]}}, {"charge": "+1", "unpaired_electrons": 1, "carriers": "on or beside the defect", "formation_energy_in_hse06_ev": 1.92, "formation_energy_in_r2scan_ev": 2.82, "correction_included_in_hse06_ev": 0.0, "O_atoms_that_moved_over_1.2_angstrom_and_may_have_moved_the_defect": 3, "atoms_with_most_spin": [{"atom": "La29", "spin": 0.21, "from_where_the_vacancy_was_made_angstrom": 4.9, "bonds": "O at 2.18, O at 2.26, O at 2.47, O at 2.55 Å"}, {"atom": "La30", "spin": 0.14, "from_where_the_vacancy_was_made_angstrom": 5.7, "bonds": "O at 2.28, O at 2.29, O at 2.35, O at 2.46, O at 2.65, O at 2.69 Å"}, {"atom": "O91", "spin": 0.13, "from_where_the_vacancy_was_made_angstrom": 4.5, "bonds": "Al at 1.74, La at 2.29, La at 2.40 Å"}, {"atom": "La23", "spin": 0.12, "from_where_the_vacancy_was_made_angstrom": 5.6, "bonds": "O at 2.29, O at 2.30, O at 2.31, O at 2.55, O at 2.75, O at 3.12 Å"}], "unpaired_electrons_tried_in_either_method": [1], "starts": {"HSE06": 1, "r²SCAN": 34}, "largest_force_ev_per_angstrom": 0.036, "relaxed_positions_of_atoms_that_moved_over_0.15_angstrom": {"Al1": [0.81, 8.45, 5.64], "Al6": [6.01, 9.75, 8.19], "Al8": [8.99, 5.19, 5.5], "Al9": [7.17, 4.15, 7.86], "Al10": [11.59, 5.73, 6.22], "Al12": [5.67, 7.97, 10.47], "Al14": [12.26, 6.84, 3.52], "Al16": [7.36, 5.53, 10.67], "Al21": [2.53, 9.29, 10.21], "La23": [10.3, 4.67, 9.39], "La24": [2.59, 2.15, 0.42], "La27": [8.54, 1.97, 5.42], "La29": [11.68, 3.14, 2.3], "La30": [7.63, 3.68, 2.32], "La31": [2.94, 5.33, 3.62], "La35": [6.58, 6.79, 3.84], "La36": [6.82, 1.6, 10.17], "La37": [4.09, 9.69, 1.48], "La39": [5.84, 10.31, 5.08], "La40": [1.18, 3.18, 7.38], "O43": [11.39, 2.71, 8.85], "O46": [2.43, 9.37, 5.62], "O47": [9.43, 2.2, 3.08], "O48": [8.76, 6.89, 5.19], "O50": [6.91, 2.59, 7.15], "O51": [4.01, 8.44, 10.58], "O53": [11.79, 9.71, 5.75], "O54": [2.97, 3.22, 4.31], "O55": [4.57, 2.31, 9.93], "O56": [4.6, 8.62, 3.79], "O57": [11.29, 0.72, 11.16], "O59": [3.3, 6.83, 1.66], "O60": [8.61, 4.88, 7.24], "O61": [12.94, 3.6, 11.77], "O63": [11.59, 7.15, 5.17], "O65": [7.76, 4.41, 4.55], "O67": [7.25, 4.04, 9.66], "O68": [1.04, 1.48, 2.22], "O69": [12.84, 1.29, 6.2], "O70": [11.3, 6.23, 10.72], "O72": [1.14, 8.38, 10.73], "O73": [10.76, -0.4, 2.95], "O74": [5.59, 6.24, -0.39], "O76": [5.41, 5.2, 2.44], "O77": [1.21, 5.33, 6.25], "O78": [2.42, 10.71, 0.07], "O79": [8.34, 10.92, 4.21], "O81": [6.37, 8.83, 0.52], "O82": [10.33, 9.14, 11.02], "O84": [10.61, 4.53, 5.39], "O85": [11.04, 6.16, 7.81], "O86": [11.31, 7.89, 2.54], "O90": [1.71, 7.47, 4.18], "O91": [7.9, 5.56, 1.04], "O93": [5.86, 5.29, 7.61], "O94": [4.0, 1.07, 2.25], "O95": [3.47, 4.55, 0.29], "O96": [6.36, 8.21, 8.91], "O98": [8.56, 6.47, 9.84]}}, {"charge": "0", "unpaired_electrons": 0, "carriers": "on or beside the defect", "lowest_of_the_charges_tried_at_fermi_levels": "above 4.16 eV and below 4.64 eV", "formation_energy_in_hse06_ev": 5.98, "formation_energy_in_r2scan_ev": 6.24, "unpaired_electrons_tried_in_either_method": [0, 2], "starts": {"HSE06": 1, "r²SCAN": 47}, "largest_force_ev_per_angstrom": 0.032, "relaxed_positions_of_atoms_that_moved_over_0.15_angstrom": {"Al14": [11.65, 6.68, 3.2], "La25": [9.79, 9.14, 4.53], "O73": [10.81, -0.43, 2.89]}}, {"charge": "−1", "unpaired_electrons": 1, "carriers": "on or beside the defect", "lowest_of_the_charges_tried_at_fermi_levels": "above 4.64 eV and below 4.93 eV", "formation_energy_in_hse06_ev": 10.62, "formation_energy_in_r2scan_ev": 9.92, "correction_included_in_hse06_ev": 0.16, "O_atoms_that_moved_over_1.2_angstrom_and_may_have_moved_the_defect": 3, "shortest_new_or_shortened_unbridged_contacts_between_the_films_cations": ["Al8–La26 at 3.71 Å"], "atoms_with_most_spin": [{"atom": "La23", "spin": 0.2, "from_where_the_vacancy_was_made_angstrom": 5.5, "bonds": "O at 2.31, O at 2.33, O at 2.39, O at 2.47, O at 2.53 Å"}, {"atom": "La29", "spin": 0.17, "from_where_the_vacancy_was_made_angstrom": 4.8, "bonds": "O at 2.19, O at 2.29, O at 2.49, O at 2.56 Å"}, {"atom": "La30", "spin": 0.15, "from_where_the_vacancy_was_made_angstrom": 5.7, "bonds": "O at 2.29, O at 2.33, O at 2.35, O at 2.44, O at 2.60, O at 2.85 Å"}], "unpaired_electrons_tried_in_either_method": [1], "starts": {"HSE06": 1, "r²SCAN": 30}, "largest_force_ev_per_angstrom": 0.036, "relaxed_positions_of_atoms_that_moved_over_0.15_angstrom": {"Al3": [4.49, 5.83, 1.05], "Al4": [5.59, 1.32, 2.44], "Al5": [9.25, 0.56, 2.92], "Al8": [9.43, 5.45, 4.32], "Al12": [5.7, 8.03, 10.42], "Al14": [12.2, 6.8, 3.51], "Al16": [7.29, 5.49, 10.72], "Al21": [2.52, 9.31, 10.18], "La23": [10.35, 4.57, 9.5], "La24": [2.49, 2.14, 0.38], "La26": [9.57, 7.13, 1.02], "La27": [8.93, 2.66, 5.83], "La30": [7.63, 3.65, 2.36], "La31": [2.98, 5.36, 3.61], "La32": [8.28, 7.03, 7.51], "La37": [4.05, 9.63, 1.48], "La40": [1.26, 3.14, 7.34], "La42": [11.45, 8.3, 9.14], "O46": [2.39, 9.36, 5.65], "O47": [9.44, 2.27, 3.22], "O50": [6.84, 2.57, 7.18], "O51": [4.03, 8.49, 10.53], "O54": [2.9, 3.28, 4.42], "O57": [11.31, 0.68, 11.1], "O59": [3.3, 6.98, 1.61], "O60": [8.76, 4.41, 7.62], "O61": [12.82, 3.64, 11.65], "O63": [11.57, 7.1, 5.19], "O64": [2.54, 9.79, 8.53], "O65": [7.86, 4.51, 4.54], "O67": [6.92, 3.99, 9.8], "O70": [11.29, 6.24, 10.79], "O72": [1.14, 8.37, 10.66], "O74": [5.55, 6.31, -0.37], "O76": [5.29, 5.28, 2.49], "O78": [2.38, 10.69, 0.08], "O79": [8.25, 10.82, 4.16], "O82": [10.28, 9.13, 11.12], "O84": [10.55, 4.51, 5.43], "O86": [11.43, 7.99, 2.52], "O88": [9.56, 8.92, 7.78], "O90": [1.69, 7.46, 4.21], "O91": [7.76, 5.57, 1.1], "O93": [5.94, 5.29, 7.64], "O94": [3.9, 1.11, 2.21], "O95": [3.44, 4.59, 0.35], "O96": [6.44, 8.15, 8.86], "O98": [8.54, 6.3, 9.86], "O104": [6.26, 2.05, 3.88]}}, {"charge": "−2", "unpaired_electrons": 0, "carriers": "on or beside the defect", "lowest_of_the_charges_tried_at_fermi_levels": "above 4.93 eV", "formation_energy_in_hse06_ev": 15.55, "formation_energy_in_r2scan_ev": 14.08, "correction_included_in_hse06_ev": 0.52, "O_atoms_that_moved_over_1.2_angstrom_and_may_have_moved_the_defect": 2, "shortest_new_or_shortened_unbridged_contacts_between_the_films_cations": ["Al8–La26 at 3.70 Å"], "unpaired_electrons_tried_in_either_method": [0], "starts": {"HSE06": 1, "r²SCAN": 45}, "largest_force_ev_per_angstrom": 0.043, "relaxed_positions_of_atoms_that_moved_over_0.15_angstrom": {"Al1": [0.77, 8.4, 5.67], "Al3": [4.45, 5.85, 1.05], "Al5": [9.25, 0.55, 2.95], "Al8": [9.43, 5.46, 4.35], "Al12": [5.71, 8.03, 10.43], "Al14": [12.18, 6.78, 3.52], "Al16": [7.28, 5.46, 10.81], "Al21": [2.53, 9.33, 10.18], "La23": [10.38, 4.52, 9.57], "La24": [2.48, 2.15, 0.38], "La26": [9.55, 7.07, 1.02], "La27": [8.92, 2.67, 5.85], "La30": [7.69, 3.63, 2.33], "La31": [2.96, 5.35, 3.62], "La32": [8.28, 7.02, 7.54], "La33": [3.79, 0.85, 8.23], "La35": [6.57, 6.78, 3.82], "La37": [4.05, 9.64, 1.48], "La40": [1.26, 3.14, 7.33], "La42": [11.43, 8.29, 9.17], "O46": [2.39, 9.35, 5.66], "O47": [9.45, 2.25, 3.31], "O50": [6.81, 2.59, 7.2], "O51": [4.04, 8.51, 10.52], "O54": [2.87, 3.28, 4.46], "O57": [11.34, 0.64, 11.1], "O59": [3.26, 7.02, 1.6], "O60": [8.75, 4.4, 7.68], "O61": [12.82, 3.65, 11.62], "O63": [11.57, 7.09, 5.2], "O64": [2.54, 9.81, 8.53], "O67": [6.83, 4.02, 9.82], "O70": [11.31, 6.28, 10.76], "O72": [1.14, 8.4, 10.67], "O74": [5.52, 6.31, -0.36], "O76": [5.17, 5.28, 2.53], "O78": [2.39, 10.7, 0.09], "O79": [8.24, 10.78, 4.17], "O82": [10.25, 9.12, 11.14], "O84": [10.54, 4.51, 5.48], "O86": [11.42, 7.98, 2.53], "O88": [9.54, 8.93, 7.8], "O90": [1.67, 7.45, 4.21], "O91": [7.58, 5.68, 1.26], "O93": [5.94, 5.33, 7.64], "O94": [3.89, 1.12, 2.24], "O95": [3.41, 4.6, 0.35], "O96": [6.45, 8.17, 8.88], "O98": [8.53, 6.3, 9.96], "O104": [6.28, 2.04, 3.91]}}]}